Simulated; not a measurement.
{"title": "A matched pair for the selective deposition of Co: CCTBA, with aniline as the inhibitor, on Cu(111) and on SiO₂", "precursor": "CCTBA [dicobalt hexacarbonyl tert-butylacetylene]", "inhibitor": "aniline", "co-reactant": "H₂ [hydrogen]", "series": ["Selective deposition: CCTBA [dicobalt hexacarbonyl tert-butylacetylene], after aniline, on two surfaces. The first is each member in turn, and the second is amorphous SiO₂ with 4.1 OH per nm²", "Selective deposition: each precursor, after aniline, on two surfaces. The first is bare Cu(111), and the second is amorphous SiO₂ with 4.1 OH per nm²"], "method": "Plane-wave PAW DFT, on periodic slabs. Learned potentials quenched any glass and proposed the poses and paths, and r²SCAN+rVV10 refined the lowest, so it gives the structures, bond lengths and charges. The other functionals' energies are single points on those structures, with hybrids only where the slab has a gap. A lower pose or path may exist, and only a few sorts of first reaction were searched. On a layer those were up to three sorts at what is left of the surface, and one attack on the inhibitor.", "known_errors": "Such calculations failed our test of whether they predict a measured selectivity. A kinetic rule, which we fixed beforehand, turned their energies into a call of growth on one surface, on the other, or with no selectivity. It was right for 22 of 50 published cases (44%), where always saying “no selectivity” is right for 25. Of the 25 selective cases it got 6 and had 3 backwards, and it called 9 of the other 25 selective. Where all the functionals agreed it was right for 19 of 38. On 24 further cases it got 11, as does that same guess. This tests the slabs, the energies and that rule together, and says nothing of any one energy's accuracy. The simpler comparisons of rates that are given here weren't tested themselves, and neither they nor the methods' agreement should be read as a forecast of whether or where a film grows. Each surface is one small, ideal patch, which is taken to stay as it is. A rate is that of the most reactive site that was found, however scarce, so a face with few such sites can seem as reactive as one with many. Steps, grain boundaries, dirt, later reactions, the precursor's decomposition in the gas and the growth of nuclei are left out, so a ratio of first steps' rates isn't a film's selectivity. This method's transition states missed our check against measurements: r²SCAN+rVV10 put 18 of 19, mostly of small molecules on silicon and metals, lower against the gas than experiments do, and was off by 0.38 eV on average (76% of their mean size, or 3.7 decades in a rate at 250 °C), and rev-vdW-DF2 by 0.30 eV (59%). A second check judged r²SCAN+rVV10's mean errors by pass marks that we fixed beforehand. Its measurements are mostly of small molecules, and its desorptions mostly of weakly bound ones, near 200 K. The 55 free-energy barriers to desorption from metals were 22% off, mostly too high, which passes, but is no better than guessing one value for all (rev-vdW-DF2 was 30% off, mostly too low, and misses). Without Au and Ag r²SCAN+rVV10's error is 32%, which would miss. The 31 on bare oxides and graphite were 18% off, which passes (rev-vdW-DF2 was 29% off, and misses). The 20 prefactors of desorption were 1.5 decades off, mostly too high, which only just passes, but is no better than guessing one value for all. The 16 free-energy barriers to a first reaction on metals were 26% off, mostly too low, which misses (rev-vdW-DF2 was 26% off, mostly too low, and misses). The 14 free-energy barriers to a layer's decomposition on metals were 51% off, mostly too high, which misses, and is no better than guessing one value for all (rev-vdW-DF2 was 50% off, and misses). The worst was four times too high, in a perfect layer that left its fragments no free site, and 3 more layers gave no value. The 10 chances that a precursor reacts at a collision were 4.2 decades off, too high in 8, which misses, and is no better than guessing one value for all (rev-vdW-DF2 was 4.0 decades off, too high in 8, and misses). About half of those references are our estimates from the dose that saturates a face, whereas the calculation is for its best site. The 12 chances that H₂ or CH₄ reacts at a collision with a metal were 1.6 decades off, too high in 12, which passes (rev-vdW-DF2 was 1.0 decades off, too high in 10, and passes). The 43 full layers' densities were 27% off, which misses. On metals the outcome was right for 42 of 43 molecules that react on heating, and 18 of 27 that leave whole, which misses. Another 5 of its slowest cases hadn't ended. No rate was checked for a precursor of Mo, Ru or Hf, on a native oxide, or for any precursor on a layer. The SiO₂ slab isn't in its lowest form. The values here count from the slab as it was prepared, unless they say otherwise.", "definitions": "Energies are electronic ones, in eV, with no zero-point term. A binding energy, a top and a reaction energy count from the surface and the molecule apart, and are negative where they lie lower. A reaction's top is its highest saddle, or what stands in for one, and its products may lie higher still. Its barrier is that top above the whole molecule's bound state, as it's given. No barrier was searched between that state and the gas or a path's start, so the desorption barrier is taken as the binding's size. A reaction's values are those of the site where its path was followed, and its product may lie lower at another. A table of the fastest reaction's rates takes each method's own fastest at each temperature. But on a layer each reaction's way in from the gas was followed too, and gives the top where it's the harder step. A layer's loss counts from the intact layer, with any co-reactant apart. It's that of one of the better-held molecules, so a weaker one may go sooner, and the last ones later. A method that has no value for it is given r²SCAN+rVV10's in the fates. Those and the uptakes are a freshly dosed layer's, before any co-reactant. A star marks what is bound to the surface, and ·H a molecule or ligand that has taken up a hydrogen.", "rates": {"about": "Rates are by transition-state theory, from each named method's energies on r²SCAN+rVV10's structures, with a value for each temperature. The spread is the range of the methods' logarithms. rev-vdW-DF2 and optB88-vdW are close kin, so their agreement shows little. Gases are ideal, with their translation, rigid rotation, symmetry number and spin. Calculated vibrations are r²SCAN+rVV10's harmonic ones, of the whole molecule and of the surface's light atoms that it engages. A small imaginary one counts as real, and any under 50 cm⁻¹ is raised to that. Estimated vibrations come from a rule of ours, which turns a gas's rigid motions into soft vibrations and is fitted to calculated ones, so their prefactors are only typical ones. On 919 calculated states, most of them outside that fit, it misses the free energy's thermal part by 12% on average (about 13-fold in a rate at 280 °C), and by far more with bulky ligands, so it's shifted to match a like calculated state where there is one. For a bulky precursor that is bonded or reacting on an insulator's layer, that shift instead comes from fits of ours to how tightly its structure is held, made on about 4,000 calculated states. With each face left out in turn, they miss those states' thermal part by 5% on average (about threefold in a rate at 250 °C). They're less sure in the most crowded states, and at a top that is no saddle. On a conductor's layer the same fits are used, and are less sure, since they were made on insulators. They're corrected there by half of their mean miss on the clean face, for that precursor or else for others. Every site is taken to cover 0.2 nm², to match the calculated one, to ignore its neighbours and to trap each molecule that strikes it while it's empty. Desorption follows from that by detailed balance. “At once” marks a constant over kT/h, about 10¹³ s⁻¹, where this theory fails and no spread is given. A reaction's rate is how fast an unreacted site is converted for good, if that were its only reaction. A product can fall back until its by-product leaves, or until a further step uses it up, which is assumed to take a second. Only the time that a site spends unreacted is counted, so a rate can exceed that step's. A layer's group that leaves as a molecule counts as lost only once it's in the gas. An H atom that splits off an arriving molecule on a metal is assumed not to return. The rate includes the wait for a molecule, so it can't exceed the collisions, and methods that all reach that limit may still differ on the barrier. Tunnelling, other conformers and a weakly bound molecule's free gliding are left out, so the spread isn't the whole error. These are single steps on an ideal face, and not rates of growth.", "celsius": [150, 250, 350], "pressures_Pa": {"precursor": 10, "inhibitor": 100, "co-reactant": 100}}, "surfaces": {"Cu(111)": {"is": "bare Cu(111)", "work_function_eV": {"r²SCAN+rVV10": 4.94}}, "SiO₂": {"is": "amorphous SiO₂ with 4.1 OH per nm²", "note": "This is one patch of 1.5 nm² of one glass, whose sites differ from each other and from other patches'. It has strained small rings, and hollows about 5 Å deep.", "slab's_band_edges_from_the_vacuum_eV": {"r²SCAN+rVV10": {"highest_filled": -8.15, "lowest_empty": -1.93}, "HSE06-D3(BJ)": {"highest_filled": -9.09, "lowest_empty": -1.75}}}}, "precursor_on_the_clean_surfaces": {"SiO₂": {"whole_molecule": {"held_by": "2 hydrogen bonds between its O and the face's H", "shortest_distances_Å": {"its O to the face's H": 2.08}, "bader_charge_of_the_bound_molecule_e": 0.0, "binding_energy_eV": {"r²SCAN+rVV10": -1.11, "rev-vdW-DF2": -0.89, "optB88-vdW": -1.36, "HSE06-D3(BJ)": -1.17, "ωB97M-V": -1.16, "spread": "0.47 eV (42%)"}, "vibrations": "calculated", "desorption": {"log10_prefactor_per_second_at_250_C": 19.5, "log10_rate_constant_per_second": {"r²SCAN+rVV10": [7.7, 9.9, 11.5], "rev-vdW-DF2": [10.2, 12.0, "at once"], "optB88-vdW": [4.7, 7.5, 9.4], "HSE06-D3(BJ)": [7.0, 9.4, 11.0], "ωB97M-V": [7.1, 9.5, 11.1], "spread": [5.5, 4.5, null]}}}, "fastest_reaction_by_r²SCAN+rVV10_at_250_C": {"equation": "CCTBA → Co₂(CO)₅(C₆H₁₀)* + CO", "doubts": ["Its top is the highest structure on the lowest way through all that DFT's search calculated, and may be no true saddle.", "Some of these results are doubtful; see the notes after them."], "sort": "loss of its CO to the gas", "lengths_at_its_top_Å": {"Co–C, parting": 3.62, "Co–O, forming": 3.87}, "reaction_energy_with_the_by_product_in_the_gas_eV": {"r²SCAN+rVV10": 0.64, "rev-vdW-DF2": 0.72, "optB88-vdW": 0.42, "HSE06-D3(BJ)": 0.54, "ωB97M-V": 0.4, "spread": "0.32 eV (50%)"}, "the_same_with_the_product_settled_to_a_lower_form_which_the_rates_do_not_use_eV": {"r²SCAN+rVV10": 0.29, "rev-vdW-DF2": 0.41, "optB88-vdW": -0.07, "HSE06-D3(BJ)": 0.12, "ωB97M-V": -0.03, "spread": "0.48 eV (166%)"}, "desorption_barrier_of_the_by_product_eV": {"r²SCAN+rVV10": 0.25, "rev-vdW-DF2": 0.21, "optB88-vdW": 0.34, "HSE06-D3(BJ)": 0.27, "ωB97M-V": 0.27, "spread": "0.13 eV (52%)"}, "vibrations": "calculated and estimated", "log10_prefactor_per_second_at_250_C": 15.2, "notes_on_the_results": {"doubts": ["An approximate top stands in for its transition state, so its rate is rough.", "Its top has no imaginary vibration among the atoms that were moved, so it's very flat, or needs more of the face to move."]}}, "other_reactions": [{"equation": "O–H* + CCTBA → O–Co₂(CO)₆(C₆H₁₀·H)*", "r²SCAN+rVV10": {"reaction_energy_eV": -0.41}, "notes_on_the_results": {"doubts": ["At 250 °C its product mostly falls back."]}}]}}, "inhibitor_on_the_clean_surfaces": {"Cu(111)": {"cell": "0.88 nm², 64 atoms before the gas, 4×4 k-points and 510 eV", "whole_molecule": {"held_by": "1 bond between its N and the face's Cu", "shortest_distances_Å": {"its N to the face's Cu": 2.21}, "bader_charge_of_the_bound_molecule_e": 0.06, "binding_energy_eV": {"r²SCAN+rVV10": -1.18, "rev-vdW-DF2": -0.86, "optB88-vdW": -0.96, "spread": "0.32 eV (27%)"}, "vibrations": "calculated", "desorption": {"log10_prefactor_per_second_at_250_C": 17.2, "log10_rate_constant_per_second": {"r²SCAN+rVV10": [4.3, 6.8, 8.4], "rev-vdW-DF2": [8.1, 9.8, 11.0], "optB88-vdW": [6.9, 8.9, 10.2], "spread": [3.8, 3.0, 2.6]}}}, "fastest_reaction_by_r²SCAN+rVV10_at_250_C": {"equation": "aniline → NHPh* + H*, by N–H scission", "doubts": ["Some of these results are doubtful; see the notes after them."], "sort": "scission of its N–H bond", "lengths_at_its_top_Å": {"N–H, parting": 1.62}, "bader_charge_of_the_gas's_atoms_at_its_end_e": -0.78, "reaction_energy_eV": {"r²SCAN+rVV10": -0.78, "rev-vdW-DF2": -0.26, "optB88-vdW": -0.29, "spread": "0.52 eV (67%)"}, "vibrations": "calculated", "log10_prefactor_per_second_at_250_C": 12.5, "notes_on_the_results": {"doubts": ["By r²SCAN+rVV10 at 250 °C its H could return within a second, so its rate holds only if that H is carried off.", "Its reaction energy is that of a lower form of the product, to which no way was calculated."]}}, "other_reactions": [{"equation": "aniline → C₆H₆N* + H*, by C–H scission", "r²SCAN+rVV10": {"reaction_energy_eV": -0.48}}]}, "SiO₂": {"whole_molecule": {"held_by": "1 hydrogen bond between its N and the face's H", "shortest_distances_Å": {"its N to the face's H": 1.73}, "bader_charge_of_the_bound_molecule_e": 0.11, "binding_energy_eV": {"r²SCAN+rVV10": -1.13, "rev-vdW-DF2": -1.03, "optB88-vdW": -1.3, "HSE06-D3(BJ)": -1.16, "ωB97M-V": -1.17, "spread": "0.27 eV (24%)"}, "vibrations": "calculated", "desorption": {"log10_prefactor_per_second_at_250_C": 17.4, "log10_rate_constant_per_second": {"r²SCAN+rVV10": [5.1, 7.5, 9.0], "rev-vdW-DF2": [6.3, 8.5, 9.9], "optB88-vdW": [3.1, 5.8, 7.7], "HSE06-D3(BJ)": [4.7], "ωB97M-V": [4.7, 7.1, 8.7]}}}, "fastest_reaction_by_r²SCAN+rVV10_at_250_C": {"equation": "OH* + aniline → NHPh* + H₂O", "doubts": ["Some of these results are doubtful; see the notes after them."], "sort": "condensation of its N–H with the face's O–H group", "lengths_at_its_top_Å": {"N–H, parting": 1.34, "O–H, parting": 1.34, "Si–N, forming": 1.85, "H–O, forming": 1.18}, "desorption_barrier_of_the_by_product_eV": {"r²SCAN+rVV10": 0.5, "rev-vdW-DF2": 0.38, "optB88-vdW": 0.46, "HSE06-D3(BJ)": 0.39, "ωB97M-V": 0.47, "spread": "0.12 eV (24%)"}, "vibrations": "calculated", "log10_prefactor_per_second_at_250_C": 11.8, "notes_on_the_results": {"doubts": ["An approximate top stands in for its transition state, so its rate is rough.", "Its top is a saddle that a separate search of ours found, and wasn't converged again here."]}}, "other_reactions": [{"equation": "aniline → NHPh* + H*, by N–H scission, opening one of the face's Si–O bonds", "r²SCAN+rVV10": {"reaction_energy_eV": -0.46}, "notes_on_the_results": {"doubts": ["At 250 °C its product mostly falls back."]}}]}}, "inhibitor_layers": {"Cu(111)": {"form": "a layer of C₆H₆N from aniline, held by N–Cu bonds (aniline → C₆H₆N* + ½ H₂)", "height_Å": 6.4, "bonds_to_the_face": {"N–Cu": {"for_each_molecule": 2.0, "mean_Å": 2.04}}, "share_of_the_face_hidden_from_above": 1.0, "widest_opening_from_above_Å": 0.1, "widest_opening_with_one_missing_Å": 1.8, "energy_of_adding_the_first_eV": {"r²SCAN+rVV10": -0.46, "rev-vdW-DF2": -0.1, "optB88-vdW": -0.18, "spread": "0.36 eV (78%)"}, "notes_on_the_results": {"doubts": ["At 200 °C, with the inhibitor at 100 Pa and what it gives off at 0.1 Pa, this layer's free energy is about 1.2 eV a cell above that of the clean face, by r²SCAN+rVV10 and a lone molecule's thermal terms. So it would fill only with more of the inhibitor, or less of that gas."]}}, "SiO₂": {"form": "a layer of C₆H₆N from aniline, held by N–Si bonds, in place of some of the face's OH (aniline + OH* → C₆H₆N* + H₂O)", "molecules_in_the_cell": 5, "molecules_per_nm2": 3.4, "height_Å": 3.9, "bonds_to_the_face": {"N–Si": {"mean_Å": 1.7}}, "hydrogen_bonds": {"the face's O–H to its N": {"for_each_molecule": 0.2, "mean_Å": 1.78}, "its N–H to the face's O": {"for_each_molecule": 0.2, "mean_Å": 2.17}}, "share_of_the_face_hidden_from_above": 0.81, "widest_opening_from_above_Å": 3.2, "widest_opening_with_one_missing_Å": 4.3, "energy_of_adding_the_first_eV": {"r²SCAN+rVV10": 0.11, "rev-vdW-DF2": 0.12, "optB88-vdW": -0.07, "HSE06-D3(BJ)": -0.05, "ωB97M-V": 0.0, "spread": "0.19 eV (173%)"}, "notes_on_the_results": {"doubts": ["By r²SCAN+rVV10 this form wouldn't be taken up in 100 s at 100 Pa and then stay for a second, between 100 and 300 °C, so the layer may not form.", "At 200 °C, with the inhibitor at 100 Pa and what it gives off at 0.1 Pa, this layer's free energy is about 0.4 eV a cell above that of a layer of 1 molecule, by r²SCAN+rVV10 and a lone molecule's thermal terms. So it would fill only with more of the inhibitor, or less of that gas."]}}}, "precursor_on_a_full_layer": {"Cu(111)": {"note": "These take the layer as given, though r²SCAN+rVV10 doesn't show it to stay at 350 °C.", "not_searched": ["No attack on the inhibitor was searched, since none of the usual sorts suits it and this precursor.", "The clean face's reaction CCTBA → C₁₂H₉Co₂O₆* + H*, by C–H scission wasn't searched here.", "The products of scission of its Co–C₆H₁₀ bond didn't keep their bonds as DFT relaxed them."], "whole_molecule": {"held_by": "no bond or hydrogen bond, going by distances", "shortest_distances_Å": {"its H to an inhibitor's H": 2.13}, "height_of_its_Co_above_the_undisturbed_layer's_highest_heavy_atom_Å": 3.9, "bader_charge_of_the_bound_molecule_e": -0.02, "binding_energy_eV": {"r²SCAN+rVV10": -0.67, "rev-vdW-DF2": -0.59, "optB88-vdW": -0.89, "spread": "0.30 eV (45%)"}, "vibrations": "estimated", "desorption": {"log10_rate_constant_per_second": {"r²SCAN+rVV10": [12.2, "at once", "at once"], "rev-vdW-DF2": ["at once", "at once", "at once"], "optB88-vdW": [9.6, 11.4, 12.6]}}}}, "SiO₂": "It wasn't calculated, since this layer isn't shown to stay at any of these temperatures, by any of the methods."}, "precursor_on_a_layer_with_one_molecule_missing": {"Cu(111)": {"note": "These take the layer as given, though r²SCAN+rVV10 doesn't show it to stay at 350 °C.", "not_searched": ["No attack on the inhibitor was searched, since none of the usual sorts suits it and this precursor.", "The clean face's reaction CCTBA → C₁₂H₉Co₂O₆* + H*, by C–H scission wasn't searched here.", "The products of scission of its Co–C₆H₁₀ bond didn't keep their bonds as DFT relaxed them."], "whole_molecule": {"held_by": "no bond or hydrogen bond, going by distances", "shortest_distances_Å": {"its C to an inhibitor's H": 2.68}, "height_of_its_Co_above_the_undisturbed_layer's_highest_heavy_atom_Å": 3.8, "bader_charge_of_the_bound_molecule_e": -0.03, "binding_energy_eV": {"r²SCAN+rVV10": -0.79, "rev-vdW-DF2": -0.74, "optB88-vdW": -1.06, "spread": "0.32 eV (41%)"}, "vibrations": "estimated", "desorption": {"log10_prefactor_per_second_at_250_C": 18.9, "log10_rate_constant_per_second": {"r²SCAN+rVV10": [10.8, 12.3, "at once"], "rev-vdW-DF2": [11.5, 12.9, "at once"], "optB88-vdW": [7.6, 9.8, 11.2], "spread": [3.9, 3.1, null]}}}, "fastest_reaction_by_r²SCAN+rVV10_at_250_C": {"equation": "CCTBA → Co₂(CO)₅(C₆H₁₀)* + CO*", "doubts": ["Its way in between the inhibitors wasn't followed all the way from the gas, and may have a higher point.", "Some of these results are doubtful; see the notes after them."], "sort": "scission of its Co–CO bond", "lengths_at_its_top_Å": {"Co–C, parting": 2.47}, "vibrations": "estimated", "log10_prefactor_per_second_at_250_C": 13.6, "notes_on_the_results": {"doubts": ["By r²SCAN+rVV10 at 250 °C its product mostly falls back, so its rate rests on the assumed further step, and would be higher if that is quicker, as when its parts move apart on the metal or one of them desorbs.", "Its saddle wasn't followed down to the reactants and the products.", "Its product has a Co₂CuC₁₂H₁₀O₆ with no bond to the face or the layer. Whether that would stay wasn't calculated.", "The search drew one of the face's own Cu atoms 8.2 Å up, and the energies include that. No barrier to that was calculated.", "The search drew one of the face's own Cu atoms 9.0 Å up in the products, and the energies include that. No barrier to that was calculated."]}}}, "SiO₂": "It wasn't calculated, since this layer isn't shown to stay at any of these temperatures, by any of the methods."}, "run_times": {"about": "Measured hours of all the calculations that this pair draws on, most of which other records share. A card is a GPU.", "programs": ["dft", "dft", "PET-MAD-S 1.6.0", "dft-python", "simple-dftd3 1.7"], "r²SCAN+rVV10": {"core_hours": 3358.62}, "rev-vdW-DF2": {"core_hours": 346.41}, "optB88-vdW": {"core_hours": 374.86}, "HSE06-D3(BJ)": {"core_hours": 47.76, "card_hours": 0.09}, "ωB97M-V": {"core_hours": 233.0, "card_hours": 0.17}, "searches, and other runs": {"core_hours": 1058.12, "card_hours": 0.3}}}